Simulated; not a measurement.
{"material": "amorphous SiO₂/largely crystalline HfO₂ with an oxide layer of 75% C and 25% La", "family": "dipole layers between amorphous silica and largely crystalline hafnia", "design": {"dopant": "La", "codopant": "C", "share": 75}, "added_cations_1e14_per_cm2": {"C": 5.44, "La": 1.81}, "method": "Learned potentials made this structure. NEP89 quenched the two films, and PET-MAD relaxed them, and then, with every mass set to 25 u, melted the middle of the stack at 5000 K, held it at 3200 K for 4.5 ps, cooled it to 1400 K in 9 ps and then to 100 K, and relaxed it. r²SCAN at 500 eV (PAW, Γ point, dipole correction) then relaxed it for up to 12 steps, towards 0.12 eV/Å. Atoms tagged 0 stayed where the potentials put them, and those tagged 2 moved as one body. The undoped stacks' and crystalline oxides' values were calculated beforehand in the DFT code, with the same PAW files. A threshold shift is the vacuum step of a blank, which is the same stack with a layer of HfO₂, less this stack's. In trials with C alone, no chain of bonds joined the silica to the hafnia in 12 of 16 cells. The shift of such a cell is that of two separate faces with the oxide between them, and not of a bonded gate stack. About half of the carbon was free CO₂.", "check_against_measurements": "This method missed its check: for six elements, differences between mean shifts were 0.32 V off, where 0.25 was allowed and predicting no change gives 0.44. That supports a large change's direction, and not its size. The other quantities are unchecked.", "limits": "There is no silicon channel, gate metal or fixed charge, and the layer was put at the interface by hand. The potentials have no explicit long-range electrostatics. PET-MAD's energies favour large dipoles more than r²SCAN's do, so it probably exaggerates differences between layers. The slab's free faces can set its gap. The melt's height is fixed by an assumed volume for each oxide, which the added thickness mostly repeats.", "note": "This is one small glass. Its step scatters from glass to glass by 0.6 to 1.2 V, depending on the layer, so only the mean of many is a prediction. A state's shares are as the DFT code divides it among the atoms, and another division would give other shares.", "zero_of_the_shifts": "The blank only adds HfO₂ to HfO₂, which should shift nothing, yet its vacuum step lies 0.26 ± 0.05 V from that of the stack with no layer, for an unknown cause. So the zero of these shifts is unsure by about that much, and those from the blank were mostly more negative than the measured ones.", "r2SCAN": {"vacuum_step_hafnia_less_silica_eV": 0.208, "slab_gap_eV": 3.309, "highest_filled_state_shares": {"Si": 0.0, "O": 0.95, "Hf": 0.05, "La": 0.0, "C": 0.0}, "lowest_empty_state_shares": {"Si": 0.36, "O": 0.61, "Hf": 0.0, "La": 0.0, "C": 0.03}, "threshold_shift_V": -2.049, "largest_force_left_eV_per_angstrom": 0.288, "dopants": {"C": {"effective_coordination_number": 2.21, "oxygen_bond_angstrom": 1.196, "share_of_its_oxygens_on_Si": 0.21, "share_of_its_oxygens_on_Hf": 0.07}, "La": {"effective_coordination_number": 5.53, "oxygen_bond_angstrom": 2.425, "share_of_its_oxygens_on_Si": 0.18, "share_of_its_oxygens_on_Hf": 0.45}}, "Si_O_Si_bridges": 46, "oxygens_on_one_Si": 4, "O_O_bonds": 0}, "structure_from_the_learned_potentials": {"cell_angstrom": [10.5, 10.5, 30.0], "elements": "Si O O O O Si Si O O O Si O Si O O Si Si O Si Si O O O O O O O Si O O Si O O O O O O O Si O Si Si O O Si O Si O O O O Si O O O O Si O O O Si O O Si O O Si O O Si Si Si O O O O Hf O O Hf Hf O O O O O Hf O O O O O Hf O O O Hf O O O O O O Hf O O Hf Hf Hf O O O O O Hf O O Hf Hf Hf O O Hf O O Hf O O O O Hf Hf O O Hf O Hf O Hf Hf O Hf Hf O La O C C C C O O O O La O O O O O O C C O O O O", "tags": "11111010010010001101010101001101001111001001101010010010000111100101101111211121121112111212112221221111212212122111111222222121212211222212222211111111111111111111111", "positions_angstrom": [[9.549, 4.434, 13.432], [3.766, 7.817, 21.054], [1.951, 8.958, 11.562], [8.008, 1.446, 12.267], [9.726, 6.045, 13.916], [1.683, 9.349, 5.837], [9.434, 6.228, 9.491], [3.358, 4.165, 8.433], [4.925, 0.256, 5.595], [8.785, 9.85, 10.883], [9.61, 0.079, 6.021], [5.833, 0.377, 8.061], [3.845, 2.291, 11.395], [0.012, 7.313, 8.713], [5.95, 8.423, 5.265], [5.747, 9.278, 8.331], [8.742, 3.105, 9.62], [2.936, 3.592, 11.871], [7.364, 8.308, 6.109], [7.137, 2.837, 11.948], [2.105, 6.207, 7.68], [0.339, 4.313, 12.375], [8.967, 1.576, 5.843], [9.66, 3.566, 14.756], [4.511, 8.769, 7.386], [5.427, 8.949, 9.91], [7.072, 8.589, 7.693], [4.584, 9.181, 5.792], [7.336, 3.297, 10.418], [2.961, 0.945, 11.844], [1.116, 0.447, 8.142], [5.44, 2.511, 12.006], [8.209, 4.13, 6.534], [3.106, 8.949, 5.114], [9.418, 8.45, 12.956], [2.364, 6.165, 12.217], [8.039, 4.017, 12.773], [6.914, 8.346, 12.006], [8.014, 2.541, 6.766], [8.266, 6.064, 8.434], [8.507, 8.417, 11.613], [0.682, 6.831, 7.309], [0.907, 7.991, 6.23], [0.295, 0.52, 12.077], [5.499, 8.021, 11.264], [1.533, 2.036, 8.127], [9.306, 0.812, 11.429], [8.243, 2.182, 8.337], [1.577, 5.092, 10.12], [2.145, 10.183, 7.149], [6.48, 2.259, 6.358], [1.673, 0.046, 11.297], [10.131, 0.107, 7.579], [10.202, 5.732, 6.653], [5.619, 5.559, 8.647], [7.892, 6.78, 5.94], [8.597, 5.654, 6.884], [3.987, 2.076, 7.167], [8.492, 9.428, 5.702], [8.981, 7.07, 10.804], [1.77, 4.738, 11.709], [3.824, 6.417, 9.73], [9.582, 4.542, 9.698], [5.31, 1.259, 6.799], [0.48, 10.253, 5.143], [3.763, 2.111, 9.787], [3.064, 2.584, 8.365], [1.371, 0.056, 9.7], [4.194, 8.023, 12.287], [2.675, 5.5, 9.0], [2.535, 7.753, 12.463], [10.334, 7.569, 13.943], [3.422, 10.242, 16.874], [3.773, 2.566, 21.069], [1.999, 9.184, 23.072], [0.041, 4.253, 17.449], [7.213, 9.214, 19.634], [0.168, 7.827, 20.814], [8.998, 9.184, 23.071], [3.776, 9.241, 19.624], [1.984, 6.699, 20.729], [3.749, 8.858, 24.885], [2.003, 0.057, 19.265], [3.773, 5.298, 21.232], [9.09, 2.657, 19.061], [1.995, 1.211, 22.871], [0.364, 4.017, 19.477], [8.692, 7.825, 18.966], [5.46, 5.288, 19.228], [5.498, 3.932, 23.071], [0.261, 2.546, 20.951], [8.999, 3.936, 23.074], [5.503, 6.651, 20.739], [5.537, 0.019, 19.266], [3.748, 1.165, 24.825], [0.247, 6.417, 24.836], [3.75, 10.297, 23.354], [2.083, 8.097, 19.199], [7.249, 6.416, 24.83], [2.0, 3.936, 23.069], [2.075, 5.306, 19.29], [7.261, 0.038, 21.217], [3.754, 0.032, 21.199], [5.528, 1.44, 20.71], [0.251, 3.606, 24.884], [7.234, 7.845, 21.096], [5.498, 7.712, 24.461], [0.247, 10.299, 23.355], [7.166, 3.997, 19.359], [7.247, 3.606, 24.886], [2.095, 2.821, 19.179], [0.248, 8.86, 24.884], [8.996, 1.212, 22.874], [7.28, 2.54, 20.847], [3.763, 4.004, 19.649], [5.491, 8.062, 19.193], [5.42, 2.813, 19.136], [9.023, 1.394, 20.696], [8.944, 6.664, 20.758], [8.998, 7.712, 24.461], [9.0, 6.463, 22.877], [3.75, 6.416, 24.833], [5.498, 2.46, 24.46], [5.496, 1.211, 22.874], [0.248, 1.166, 24.827], [2.002, 1.449, 20.742], [7.246, 8.857, 24.885], [9.663, 1.988, 10.369], [5.496, 6.459, 22.877], [7.658, 4.184, 17.345], [8.998, 2.461, 24.46], [1.997, 7.713, 24.465], [0.279, 5.321, 21.196], [7.213, 5.292, 21.152], [0.249, 5.051, 23.362], [5.499, 9.182, 23.069], [3.749, 5.05, 23.36], [7.249, 1.165, 24.832], [0.331, 9.309, 19.448], [7.249, 5.048, 23.359], [1.997, 6.463, 22.88], [1.998, 2.461, 24.457], [7.25, 10.299, 23.357], [3.748, 3.607, 24.884], [9.135, 5.984, 17.152], [9.97, 8.024, 15.511], [10.106, 9.223, 16.234], [5.892, 5.796, 16.004], [5.143, 6.094, 9.592], [2.527, 0.467, 16.722], [8.976, 10.41, 19.244], [1.65, 1.194, 16.522], [1.446, 7.839, 13.761], [5.803, 6.49, 10.686], [9.236, 2.463, 16.691], [0.227, 9.03, 17.315], [5.562, 10.34, 14.378], [0.256, 0.025, 21.168], [2.398, 4.351, 14.818], [6.898, 1.426, 15.412], [9.606, 10.255, 15.803], [6.227, 0.626, 14.891], [3.054, 3.396, 14.815], [3.71, 2.441, 14.814], [6.736, 6.59, 15.98], [5.017, 5.039, 15.983], [9.023, 5.24, 19.35]]}, "structure_after_r2SCAN": {"cell_angstrom": [10.5, 10.5, 30.0], "elements": "Si O O O O Si Si O O O Si O Si O O Si Si O Si Si O O O O O O O Si O O Si O O O O O O O Si O Si Si O O Si O Si O O O O Si O O O O Si O O O Si O O Si O O Si O O Si Si Si O O O O Hf O O Hf Hf O O O O O Hf O O O O O Hf O O O Hf O O O O O O Hf O O Hf Hf Hf O O O O O Hf O O Hf Hf Hf O O Hf O O Hf O O O O Hf Hf O O Hf O Hf O Hf Hf O Hf Hf O La O C C C C O O O O La O O O O O O C C O O O O", "tags": "11111010010010001101010101001101001111001001101010010010000111100101101111211121121112111212112221221111212212122111111222222121212211222212222211111111111111111111111", "positions_angstrom": [[9.692, 4.263, 13.372], [4.776, 6.877, 20.781], [2.027, 8.901, 11.483], [8.052, 1.304, 12.227], [9.816, 5.892, 13.66], [1.683, 9.349, 5.837], [9.448, 6.194, 9.486], [3.358, 4.165, 8.433], [4.925, 0.256, 5.595], [8.886, 9.738, 10.874], [9.61, 0.079, 6.021], [5.833, 0.377, 8.061], [3.91, 2.234, 11.383], [0.012, 7.313, 8.713], [5.95, 8.423, 5.265], [5.747, 9.278, 8.331], [8.773, 3.063, 9.627], [3.052, 3.566, 11.839], [7.364, 8.308, 6.109], [7.197, 2.711, 11.964], [2.105, 6.207, 7.68], [0.46, 4.117, 12.289], [8.967, 1.576, 5.843], [9.996, 3.507, 14.725], [4.511, 8.769, 7.386], [5.461, 8.922, 9.903], [7.072, 8.589, 7.693], [4.584, 9.181, 5.792], [7.391, 3.242, 10.458], [3.012, 0.894, 11.82], [1.116, 0.447, 8.142], [5.501, 2.405, 12.002], [8.209, 4.13, 6.534], [3.106, 8.949, 5.114], [9.434, 8.356, 13.02], [2.452, 6.095, 12.174], [8.151, 3.813, 12.823], [6.966, 8.293, 11.984], [8.014, 2.541, 6.766], [8.266, 6.064, 8.434], [8.566, 8.335, 11.646], [0.682, 6.831, 7.309], [0.907, 7.991, 6.23], [0.354, 0.46, 12.062], [5.545, 7.989, 11.256], [1.533, 2.036, 8.127], [9.368, 0.718, 11.393], [8.243, 2.182, 8.337], [1.587, 5.079, 10.107], [2.145, 10.183, 7.149], [6.48, 2.259, 6.358], [1.73, -0.009, 11.274], [10.131, 0.107, 7.579], [10.202, 5.732, 6.653], [5.667, 5.33, 8.764], [7.892, 6.78, 5.94], [8.597, 5.654, 6.884], [3.987, 2.076, 7.167], [8.492, 9.428, 5.702], [9.033, 6.993, 10.829], [1.855, 4.666, 11.674], [3.876, 6.396, 9.673], [9.6, 4.503, 9.659], [5.31, 1.259, 6.799], [0.48, 10.253, 5.143], [3.784, 2.086, 9.768], [3.064, 2.584, 8.365], [1.388, 0.033, 9.683], [4.245, 7.984, 12.268], [2.675, 5.5, 9.0], [2.594, 7.694, 12.404], [10.408, 7.384, 13.877], [4.161, 9.812, 16.428], [4.784, 1.623, 20.795], [3.024, 8.228, 22.8], [1.033, 3.356, 17.144], [8.232, 8.291, 19.367], [1.205, 6.892, 20.582], [10.022, 8.228, 22.798], [4.785, 8.296, 19.369], [3.004, 5.747, 20.458], [4.774, 7.901, 24.612], [3.023, -0.886, 18.99], [4.778, 4.358, 20.956], [10.04, 1.752, 18.772], [3.02, 0.255, 22.598], [1.381, 3.093, 19.183], [9.798, 6.94, 18.708], [6.467, 4.365, 18.986], [6.523, 2.976, 22.798], [1.261, 1.609, 20.636], [10.024, 2.98, 22.801], [6.518, 5.723, 20.478], [6.543, -0.918, 18.983], [4.773, 0.209, 24.552], [1.272, 5.461, 24.563], [4.775, 9.34, 23.082], [3.081, 7.152, 18.913], [8.273, 5.46, 24.558], [3.024, 2.979, 22.796], [3.091, 4.372, 18.995], [8.261, -0.908, 20.942], [4.775, -0.906, 20.925], [6.537, 0.492, 20.446], [1.276, 2.65, 24.611], [8.265, 6.902, 20.801], [6.523, 6.755, 24.188], [1.272, 9.342, 23.082], [8.179, 3.08, 19.164], [8.272, 2.65, 24.613], [3.111, 1.883, 18.902], [1.272, 7.903, 24.611], [10.021, 0.256, 22.601], [8.295, 1.596, 20.62], [4.78, 3.058, 19.382], [6.507, 7.121, 18.921], [6.454, 1.88, 18.893], [10.028, 0.467, 20.433], [9.991, 5.74, 20.501], [10.022, 6.756, 24.189], [10.024, 5.507, 22.604], [4.774, 5.459, 24.56], [6.522, 1.504, 24.188], [6.521, 0.255, 22.602], [1.273, 0.209, 24.554], [3.018, 0.507, 20.466], [8.271, 7.901, 24.612], [9.689, 1.914, 10.341], [6.521, 5.503, 22.604], [8.568, 3.364, 17.161], [10.023, 1.504, 24.187], [3.022, 6.757, 24.192], [1.311, 4.373, 20.911], [8.246, 4.359, 20.886], [1.273, 4.094, 23.089], [6.524, 8.226, 22.796], [4.774, 4.093, 23.087], [8.274, 0.208, 24.559], [1.333, 8.372, 19.214], [8.274, 4.091, 23.086], [3.022, 5.507, 22.607], [3.023, 1.504, 24.184], [8.274, 9.342, 23.085], [4.773, 2.65, 24.612], [10.057, 5.138, 16.882], [10.21, 7.544, 15.511], [10.718, 8.641, 16.217], [6.567, 5.237, 16.224], [5.183, 5.987, 9.627], [3.168, -0.086, 16.443], [9.986, 9.491, 19.011], [2.184, 0.528, 16.373], [1.492, 7.774, 13.657], [5.83, 6.45, 10.694], [10.076, 1.73, 16.437], [1.135, 8.341, 17.017], [6.016, 10.131, 14.19], [1.283, -0.912, 20.897], [2.214, 5.192, 15.178], [7.55, 0.937, 15.346], [10.202, 9.726, 15.95], [6.782, 0.277, 14.766], [2.681, 4.122, 15.19], [3.178, 3.079, 15.139], [7.492, 5.947, 16.185], [5.615, 4.584, 16.182], [10.061, 4.337, 19.079]]}, "run_times": ["melt and quench of 2 cells with the learned potential PET-MAD, 64 runs (167 atoms): 2,798 to 6,594 s each on 4 vCPUs (AMD EPYC, Intel Xeon).", "r²SCAN relaxation, 121 runs (167 atoms): 194 to 1,022 s each on 16 vCPUs (AMD EPYC, Intel Xeon).", "HSE06 single point, 4 runs (167 atoms): 457 to 934 s each on 16 vCPUs (AMD EPYC, Intel Xeon)."]}